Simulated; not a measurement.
{"property": "binding energies and charge levels of a defect pair", "host": "zinc-blende CdTe", "formula": "CdTe", "space_group": "F-43m", "defect": "As on a site of Te next to a vacancy of Te", "symbol": "As_Te–v_Te", "method": "The defects' values and the gaps are calculated by DFT, and not measured. The main ones are the hybrid HSE06's, with r²SCAN's beside them where those were obtained. The program is the DFT code, a plane-wave PAW code, at 420 eV, with one mean-value k-point in each supercell. In every functional the cell is held at r²SCAN's lattice, and the host's sites and the distances between them are r²SCAN's. At each charge r²SCAN relaxed many starts in the small cell (sites, bonds made or broken, spins and random moves), and the best of those in the main cell. HSE06 then relaxed the best few at the charges that might be stable, with further starts where a carrier might settle on one atom. Charged cells have Kumagai and Oba's correction (Phys. Rev. B 89, 195205), by our own code, with the static permittivity. Band edges are the perfect crystal's in the same functional, a hybrid's from a coarse mesh plus r²SCAN's change to a fine one, and they aren't shifted to the measured gap. As a check of the size, r²SCAN's lowest structures were relaxed again in the large cell. There is no spin–orbit coupling, dispersion term or vibrational energy. Each run's spin is collinear and fixed. Open shells with no net spin were tried only on dangling bonds in a covalent crystal, or where some moments had turned over by themselves. Holes on separate anions were mostly tried only with parallel spins, so their net spin is undecided.", "known_error": "Against 60 measured levels of pairs, most of them in Si and none a deep one in an oxide, this method's HSE06 missed by 0.09 eV on average and by at most 0.42, so close levels or spins may be in the wrong order, and 14 of the 60 came out metastable or at or beyond a band's edge. Against 18 measured binding energies HSE06 missed by 0.21 eV on average and by at most 0.74, nearly always binding too strongly. Other functionals' values weren't checked against measurements. Levels in wide-gap oxides and nitrides are probably less sure, since they move with the share of exact exchange. The large cell moved about 95% of r²SCAN's levels and bindings by 0.09 eV or less, though it tends to move a layered host's further. Searching 61 defects again, with three times the random moves, found a lower state in HSE06 for 5 of them, by 0.2 to 0.5 eV, and at 7 of 183 stable charges.", "definitions": "The two parts are nearest neighbours of their kinds of site, and an interstitial lies beside its partner or on an atom beside it. A binding energy is the separate parts' energy less the pair's, so it's positive where they attract. At a fixed charge the parts share it in the cheapest way that their counted states allow, which may leave a hole (h⁺) or an electron (e⁻) to the crystal. At a given Fermi level each has its own stable charge, and electrons come and go at that level. A neutral defect is the lowest of its neutral state and its charged ones with their carriers given to the crystal, at the band's edge or self-trapped. Each charge has the lowest sites, shape and spin that were found for it, so a level may join states on unlike sites. Levels are thermodynamic. Stable charges, structures and unlabelled values are HSE06's. A level at or just beyond an edge is of a localised state, and may lie inside the real gap, above all where HSE06's is too narrow. Another functional's values are for the same charges, from its own valence band, and may lie outside its own gap. They're left out where no such state was obtained in it, or its lowest isn't counted. A state isn't counted if a carrier has over 30% of its weight spread on the far half of the atoms, so shallow, hydrogen-like levels are missing, and such a donor or acceptor shows as charged across the gap. Nor is one in which the host breaks down at an extreme charge, by joining its anions with more holes than the parts bring or by further atoms leaving their sites, though most that have a milder charge's shape do count, as do most pairs with v_O at +2. Such states weren't searched in full. A state's energy is its cell's less the perfect cell's, with its electrons exchanged at the valence band's top and no reservoir for its atoms. Its nearest atoms are in Å from its middle. An atom's moment is the spin in its share of the cell, which can be a neighbour's dangling bond's. A small v is a vacancy.", "notes_with_values_in_HSE06_unless_they_name_another_method": ["Some of these results are doubtful; see the notes after them."], "band_gap_eV": {"HSE06": 1.51, "r2SCAN": 1.17}, "binding_energies": {"at_fixed_charge": [{"reaction": "As_Te(-1) + v_Te(+2) → As_Te–v_Te(+1)", "binding_eV": {"HSE06": 0.62, "r2SCAN": 0.6, "r2SCAN_in_the_large_cell": 0.6}}, {"reaction": "As_Te(-1) + v_Te(0) → As_Te–v_Te(-1)", "binding_eV": {"HSE06": 0.19, "r2SCAN": 0.17, "r2SCAN_in_the_large_cell": 0.18}}], "by_fermi_level_in_HSE06": [{"fermi_level": "the valence band's top", "reaction": "As_Te(+1) + v_Te(+2) + 2 e⁻ → As_Te–v_Te(+1)", "binding_eV": {"HSE06": 0.24}}, {"fermi_level": "mid-gap", "reaction": "As_Te(-1) + v_Te(+2) → As_Te–v_Te(+1)", "binding_eV": {"HSE06": 0.62}}, {"fermi_level": "the conduction band's bottom", "reaction": "As_Te(-1) + v_Te(0) → As_Te–v_Te(-1)", "binding_eV": {"HSE06": 0.19}}], "between_neutral_defects_in_HSE06": {"binding_eV": {"HSE06": 1.22}, "with_their_carriers_in_the_crystal": ["As_Te–v_Te(+1)"]}}, "stable_charges_in_HSE06": [1, -1], "charge_transition_levels": [{"transition": "(+1/-1)", "above_valence_band_eV": {"HSE06": 1.35, "r2SCAN": 0.99, "r2SCAN_in_the_large_cell": 0.99}, "below_conduction_band_in_HSE06_eV": 0.16}], "levels_of_metastable_charges_between": [{"transition": "(0/-1)", "above_valence_band_eV": {"HSE06": 0.85, "r2SCAN": 0.5}, "below_conduction_band_in_HSE06_eV": 0.66}], "parts_alone": {"As_Te": {"stable_charges_in_HSE06": [1, -1], "charge_transition_levels": [{"transition": "(+1/-1)", "above_valence_band_eV": {"HSE06": 0.19}, "below_conduction_band_in_HSE06_eV": 1.32}], "levels_of_metastable_charges_between": [{"transition": "(+1/0)", "above_valence_band_eV": {"HSE06": 0.23}, "below_conduction_band_in_HSE06_eV": 1.28}, {"transition": "(0/-1)", "above_valence_band_eV": {"HSE06": 0.15}, "below_conduction_band_in_HSE06_eV": 1.36}]}, "v_Te": {"stable_charges_in_HSE06": [2, 0], "charge_transition_levels": [{"transition": "(+2/0)", "above_valence_band_eV": {"HSE06": 1.13, "r2SCAN": 0.78, "r2SCAN_in_the_large_cell": 0.78}, "below_conduction_band_in_HSE06_eV": 0.38}], "levels_of_metastable_charges_between": [{"transition": "(+1/0)", "above_valence_band_eV": {"HSE06": 0.62, "r2SCAN": 0.27, "r2SCAN_in_the_large_cell": 0.27}, "below_conduction_band_in_HSE06_eV": 0.89}]}}, "states": [{"method": "HSE06", "charge": 3, "stable_for_fermi_levels_eV": null, "net_spin_μB": 0, "structure": "One As lies between the sites, with 3 Cd at 2.59 to 2.70 Å and 1 Te at 2.67 Å. A 4-fold site of Te is empty, 5.24 Å from the As. A 4-fold site of Te is empty, 1.19 Å from the As. The two empty sites are 4.64 Å apart. Of the host's other atoms, these have drawn apart: Cd–Te from 2.84 to 4.25 Å.", "energy_eV": {"HSE06": 9114.036}, "of_which_Kumagai_Oba_correction_eV": 0.55}, {"method": "HSE06", "charge": 1, "stable_for_fermi_levels_eV": [0.0, 1.35], "net_spin_μB": 0, "structure": "One As lies on a 4-fold site of Te, with 4 Cd at 2.54 to 2.61 Å. A 4-fold site of Te is empty, 4.70 Å from the As.", "energy_eV": {"HSE06": 9113.61}, "of_which_Kumagai_Oba_correction_eV": 0.017, "nearest_atoms": ["As 1.66 -0.03 -1.66", "Cd 0.47 1.87 -0.47", "Cd 0.12 -1.43 -3.20", "Cd 3.20 -1.43 -0.12", "Cd 3.16 1.50 -3.16", "Cd -3.71 2.08 3.71", "Cd 0.41 -2.03 3.69", "Cd -3.69 -2.03 -0.41"]}, {"method": "HSE06", "charge": 0, "stable_for_fermi_levels_eV": null, "net_spin_μB": 1, "structure": "One As lies on a 4-fold site of Te, with 4 Cd at 2.55 to 2.61 Å. A 4-fold site of Te is empty, 4.67 Å from the As. Its largest moments, in μB, are 0.54 on Cd.", "energy_eV": {"HSE06": 9115.455}, "of_which_Kumagai_Oba_correction_eV": 0}, {"method": "HSE06", "charge": -1, "stable_for_fermi_levels_eV": [1.35, 1.51], "net_spin_μB": 0, "structure": "One Cd lies between the sites, with 1 Cd at 2.84 Å and 3 Te at 3.00 to 3.21 Å. One As lies on a 4-fold site of Te, with 4 Cd at 2.54 to 2.60 Å. A 4-fold site of Cd is empty, 1.00 Å from the Cd. A 4-fold site of Te is empty, 1.97 Å from the Cd and 4.68 Å from the As. The two empty sites are 2.84 Å apart. Those two atoms are 6.46 Å apart.", "energy_eV": {"HSE06": 9116.309}, "of_which_Kumagai_Oba_correction_eV": 0.157, "nearest_atoms": ["Cd -1.50 0.31 1.13", "As 3.25 -0.68 -3.13", "Cd -1.48 -1.70 -0.88", "Te -0.19 2.39 3.20", "Cd 2.01 1.17 -1.91", "Cd 4.78 -2.08 -1.58", "Cd 4.75 0.84 -4.63", "Cd 1.63 -2.16 -4.54", "Te -3.27 2.55 0.21", "Te -3.28 -0.61 3.37", "Cd 1.92 -2.63 2.16"], "next_state_found": {"method": "HSE06", "higher_by_eV": {"HSE06": 0.11}, "net_spin_μB": 0, "structure": "One As lies on a 4-fold site of Te, with 4 Cd at 2.54 to 2.60 Å. A 4-fold site of Te is empty, 4.71 Å from the As. Of the host's other atoms, these have drawn together: Cd–Cd from 4.64 to 3.33 Å, Cd–Cd from 4.64 to 3.25 Å and Cd–Cd from 4.64 to 3.23 Å."}}], "search": {"charges_tried": [-3, -2, -1, 0, 1, 2, 3, 4, 5], "r2SCAN_relaxations_in_the_small_cell": 395, "r2SCAN_relaxations_in_the_main_cell": 43, "HSE06_relaxations": 10}, "host_crystal": {"lattice": "relaxed in r²SCAN", "primitive_cell_Å": ["3.2787 -3.2787 0.0000", "-3.2787 0.0000 -3.2787", "3.2787 3.2787 0.0000"], "atoms_Å": ["Cd 0.0000 0.0000 0.0000", "Te 1.6394 -1.6394 -1.6393"], "static_permittivity_in_r2SCAN_xx_yy_zz": [10.7, 10.7, 10.7], "supercells": {"small": {"atoms": 64, "nearest_image_Å": 13.1}, "main": {"atoms": 216, "nearest_image_Å": 19.7, "matrix": [[-3, -6, -3], [-3, 0, 3], [-3, 0, -3]], "k_point": [0.23, -0.23, -0.25]}, "large": {"atoms": 304, "nearest_image_Å": 24.1}}}, "notes_on_the_results": {"notes_with_values_in_HSE06_unless_they_name_another_method": ["As_Te–v_Te(-1) has more of the host's atoms off their sites than at +1, so its further carriers may be held by the rearranged host as much as by the defect.", "As_Te(+1) has more of the host's atoms off their sites than at -1, so its further carriers may be held by the rearranged host as much as by the defect."]}, "run_times": ["search of many r²SCAN relaxations, four at a time, in the small cell, 14 runs (63 to 64 atoms): 1,087 to 6,130 s each on 16 vCPUs (AMD EPYC, Intel Xeon).", "r²SCAN relaxation, in the main cell, 44 runs: 7 to 43 s each on one H100.", "HSE06 band edges, in the primitive cell (2 atoms): 16 s on 32 vCPUs (AMD EPYC).", "r²SCAN band edges, in the primitive cell, 2 runs (2 atoms): 8 to 29 s each on 32 vCPUs (AMD EPYC).", "HSE06 relaxation, in the main cell, 11 runs: 29 to 119 s each on one H100.", "r²SCAN relaxation, in the large cell, 3 runs: 12 to 18 s each on one H100."]}